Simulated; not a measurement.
{"formula": "NaLiO", "space_group": "P4/nmm", "property": "electric field gradients and quadrupole couplings", "method": {"name": "r²SCAN", "program": "dft", "known_error": "In our tests on 74 crystals, 83 quadrupole couplings of various elements lay typically 10% from the measured ones, and within 25% four times in five, though small ones can be far off."}, "notes": ["The gradients are for atoms at rest. Vzz is the tensor's principal value of largest size. A coupling is the size of eQVzz/h, for the isotope's tabulated quadrupole moment Q (Stone, IAEA, INDC(NDS)-0833, 2021).", "The remaining notes are on the crystal's structure and ground state.", "The gap in r²SCAN is typically 20 to 30% too narrow, by our tests."], "values": {"sites": {"Na": {"Vzz_1e21_V_per_m2": -0.101, "asymmetry": 0.0, "Vzz_axis": "along c (towards a neighbouring O)", "isotope": "23Na", "quadrupole_coupling_size_MHz": 0.255, "highest_NQR_line_MHz": 0.127}, "Li": {"Vzz_1e21_V_per_m2": 0.055, "asymmetry": 0.0, "isotope": "7Li", "quadrupole_coupling_size_MHz": 0.053, "highest_NQR_line_MHz": 0.026}, "O": {"Vzz_1e21_V_per_m2": 0.73, "asymmetry": 0.0, "isotope": "17O", "quadrupole_coupling_size_MHz": 0.455, "highest_NQR_line_MHz": 0.136}}}, "structure": {"origin_choice": 2, "cell": {"a": 3.347, "c": 5.306}, "sites": [["Na", "2c", 0.25, 0.25, 0.3562], ["Li", "2a", 0.75, 0.25, 0], ["O", "2c", 0.25, 0.25, 0.8001]], "relaxed_in": "r²SCAN", "starting_structure": "a calculated one from the Open Quantum Materials Database"}, "ground_state": {"method": "r²SCAN", "program": "dft", "energy_above_hull_meV_per_atom": 8, "magnetic_order": "none"}, "run_times": {"this_property": ["r²SCAN single point with electric field gradients (6 atoms, 640 k-points): 5 s on 4 vCPUs (Intel Xeon)."]}}